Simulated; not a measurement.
{"formula": "Y2ZnB2", "space_group": "Cmmm", "property": "plasma frequency and Fermi velocity", "method": {"name": "r²SCAN", "program": "The DFT code and BoltzTraP2 26.3.1", "known_error": "In our tests on 28 metals, its plasma frequencies missed the measured ones by 13% in the median and were mostly too high, most of all in the magnets Fe and FeSn, at 1.7 and 2.6 times the measured."}, "notes": ["BoltzTraP2 interpolated the bands from 384 irreducible k-points. The sums over the Fermi surface are at 300 K, without spin–orbit coupling. The plasma frequency is Drude's, unscreened. All electrons are taken to have one mean free path λ, which isn't calculated. Correlations that make electrons heavier are left out.", "These are the figures of the magnetic order that is given, and can change much with that order."], "caution": "The crystal's structure or ground state is in some doubt; see the notes after the results.", "values": {"plasma_frequency_eV": 4.59, "rms_fermi_velocity_1e5_m_per_s": 4.82, "resistivity_times_mean_free_path_1e-16_ohm_m2": 12.1, "lowest_plasma_frequency_eV": 3.5, "highest_plasma_frequency_eV": 5.82, "resistivity_times_mean_free_path_along_best_axis_1e-16_ohm_m2": 7.66, "resistivity_times_mean_free_path_along_worst_axis_1e-16_ohm_m2": 20.0, "spin_polarisation_of_current_percent": -2}, "structure": {"cell": {"a": 3.227, "b": 13.883, "c": 3.702}, "sites": [["Y", "4i", 0, 0.1348, 0], ["Zn", "2c", 0.5, 0, 0.5], ["B", "4j", 0, 0.2722, 0.5]], "relaxed_in": "r²SCAN", "starting_structure": "a calculated one from the Open Quantum Materials Database"}, "ground_state": {"method": "r²SCAN", "program": "dft", "energy_above_hull_meV_per_atom": 62, "magnetic_order": "ferromagnetic"}, "notes_on_the_results": {"notes": ["The plasma frequency is 5.82 eV along a, 4.12 along b and 3.50 along c, with a root mean square of 4.59.", "The resistivity times λ is 7.66 × 10⁻¹⁶ Ω m² along a, 15.1 along b and 20.0 along c, with a harmonic mean of 12.1.", "The mean plasma frequency is 3.21 eV for the majority spin and 3.27 eV for the minority spin, which add in squares. In these sums the two spins have 0.30 and 0.28 states per eV and atom, with root-mean-square velocities of 4.71 and 4.93 × 10⁵ m/s. With one relaxation time, the current's spin polarisation is 2%, in favour of the minority spin.", "The remaining notes are on the crystal's structure and ground state.", "DFT often gives a metal weak moments that the real one lacks, so this one's may not be real."]}, "run_times": {"this_property": ["r²SCAN single point with band energies, 3 runs (5 atoms, 1,050 k-points, spin-polarised): from 10 s (bands at 384 k-points) to 12 s (bands at 320 k-points) on 16 vCPUs (AMD EPYC), summing to 34 s.", "BoltzTraP2, band interpolation and Boltzmann transport, 2 runs (5 atoms, 8 bands): 10 s (190 irreducible k-points) and 10 s (384 irreducible k-points) on 4 vCPUs (AMD EPYC).", "Together these used 10 vCPU-minutes."]}}